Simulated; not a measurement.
{"property": "XPS core-level shifts at a defect", "host": "zircon, ZrSiO₄", "formula": "ZrSiO4", "space_group": "I4_1/amd", "defect": "P on a site of Si next to a vacancy of O", "symbol": "P_Si–v_O(+1)", "charge": 1, "series": ["Core-level shifts of P in zircon, ZrSiO₄", "Core-level shifts of the host's atoms around a guest on a site of Si next to a vacancy of O in zircon, ZrSiO₄"], "method": "Every value is calculated by DFT, and not measured, in the plane-wave PAW program VASP 6.6.1. The cell has 180 sites, on a lattice from r²SCAN in our DFT code, with one mean-value k-point, a cutoff of 410 eV and the PAW files O, P_GW, Si_GW and Zr_sv. The start is the lowest state of this charge in an earlier search of many sites, shapes and spins, in r²SCAN and HSE06. Its relaxation is in the meta-GGA r²SCAN, as a closed shell. That state's bonds, charges and core levels are used to choose at most three atoms, within 5.5 Å of the defect. On that structure, r²SCAN, the screened hybrid HSE06 and the GGA PBEsol give each one's binding energy as the difference of two total energies (ΔSCF), without and with a whole core hole. Its electron leaves the cell, the valence electrons relax, and the atoms and the other core electrons are held. The hole has no spin, and there is no spin–orbit coupling. Such an energy holds a constant of the PAW file, so only its shift is given, from a reference in the same supercell. Our own code aligns each cell with the perfect one by its far atoms' core levels, and takes out the potential of a charged defect's images, as Kumagai and Oba's point charges (Phys. Rev. B 89, 195205) in the crystal's calculated static permittivity. Bader charges are from critic2, with the smooth valence density summed in the whole density's basins, so they can differ from all-electron ones. The warm-ups start from neutral atoms' density, which in a charged cell draws a harmless warning from VASP's mixer (BRMIX).", "definitions": "A positive shift is to a higher binding energy. It's that between two peaks of one sample, with one Fermi level, in the limit of few defects. A defect that moves the Fermi level also moves all the peaks together, which isn't counted. A charged defect's own potential is counted, with no screening by free carriers or by a nearby defect of the other sign. The initial-state part is from the Kohn–Sham core level in the ground state, and the screening part is the rest, which is negative where the electrons screen the hole better than at the reference. The final state is the one that an SCF with a closed shell reached, and there are no satellites, widths or intensities. Few atoms lie beside a dilute defect, so a shift doesn't show that its peak could be seen. A small v is a vacancy.", "lab_check": "This method missed its lab check, whose mark was a mean miss of 25%. On 36 shifts of a host's atom with one or two known bonds changed, r²SCAN's mean miss was 0.63 eV, or 56% of the measured shifts' mean size (59% in HSE06 and 52% in PBEsol). Of the 34 that were measured at 0.3 eV or more, it gave 33 the right sign and 1 almost no shift, but it gave the smaller shift of Si–H in silicon the wrong sign. All are lines of O, C, Si, Ge or As, so no metal's line was checked, and none was measured at a lone defect in a bulk crystal. They are of the same bond at a surface, at an interface or in a film, where its strain, screening and charge differ. Our shift was too large in 13 of the 14 where our defect was charged (mostly O–H), and too small in 15 of the 22 where it was neutral. On 6 shifts between two forms of a guest, mostly in heavily doped or implanted samples, r²SCAN's mean miss was 2.55 eV (89%), with every sign right. Most of that miss is from two shifts in SiO₂ between forms of opposite charge, which it made about 2.5 times too large.", "known_error": "In our tests in r²SCAN, a cell about twice as large moved 35 shifts at 16 charged defects by a mean 0.02 eV (1.5% of their mean size) and at most 0.08, and 12 shifts at 6 neutral ones by a mean 0.04 eV (6%) and at most 0.15, at a deep defect in silicon. A cutoff of 600 eV with harder PAW files for the light elements moved 20 shifts by a mean 0.01 eV (0.7%). Like atoms' core levels in the perfect cells differ by up to 0.04 eV, and mostly by under 0.01, so a shift of under 0.1 eV means little. Searching 61 defects again, with three times the random moves, found a lower state at 7 of their 183 stable charges (4%).", "notes": ["In our tests on a few gas molecules, the frozen core of this PAW file for P made P 2p shifts about 8% larger than all-electron ΔSCF's in PySCF."], "lines": [{"line": "P 2p", "atom": "P1", "which": "the defect's own P", "neighbours_in_r²SCAN": "3 O at 1.60 Å", "Bader_charge_in_r²SCAN_e": 2.3, "against": "the line of P_Si(+1) in the same crystal", "shift_eV": {"r²SCAN": -1.85, "HSE06": -1.85, "PBEsol": -1.65}, "agreement_between_methods": "The three methods agree on the sign. They span 0.20 eV, or 11% of their mean size.", "parts_in_r²SCAN_eV": {"initial_state": -1.37, "screening": -0.48}, "alignment_and_images_included_in_r²SCAN_eV": -0.04, "reference_sites_in_r²SCAN": [{"neighbours": "4 O at 1.54 Å", "Bader_charge_e": 3.75}]}, {"line": "O 1s", "atom": "O2", "which": "the O whose bonds the defect changes most, or one of several such, which is on or near a site of its own, 1.6 Å from the nearest part of the defect", "neighbours_in_r²SCAN": "1 P at 1.60 Å and 2 Zr at 2.28 Å", "Bader_charge_in_r²SCAN_e": -1.47, "against": "the line of O in the perfect crystal", "shift_eV": {"r²SCAN": 0.61, "HSE06": 0.6, "PBEsol": 0.59}, "agreement_between_methods": "The three methods agree on the sign. They span 0.02 eV, or 3% of their mean size.", "parts_in_r²SCAN_eV": {"initial_state": 0.87, "screening": -0.26}, "alignment_and_images_included_in_r²SCAN_eV": 0.21, "reference_sites_in_r²SCAN": [{"neighbours": "1 Si at 1.62 Å and 2 Zr at 2.13 to 2.28 Å", "Bader_charge_e": -1.48}]}, {"line": "Zr 3d", "atom": "Zr5", "which": "the Zr whose bonds the defect changes most, or one of several such, which is on or near a site of its own, 2.2 Å from the nearest part of the defect", "neighbours_in_r²SCAN": "7 O at 2.06 to 2.27 Å", "Bader_charge_in_r²SCAN_e": 2.7, "against": "the line of Zr in the perfect crystal", "shift_eV": {"r²SCAN": 0.36, "HSE06": 0.4, "PBEsol": 0.33}, "agreement_between_methods": "The three methods agree on the sign. They span 0.07 eV, or 19% of their mean size.", "parts_in_r²SCAN_eV": {"initial_state": 0.53, "screening": -0.17}, "alignment_and_images_included_in_r²SCAN_eV": 0.21, "reference_sites_in_r²SCAN": [{"neighbours": "8 O at 2.13 to 2.28 Å", "Bader_charge_e": 2.75}]}], "structure_in_r²SCAN": {"shape": "One P lies on a 4-fold site of Si, with 3 O at 1.60 Å. A 3-fold site of O is empty, 1.44 Å from the P.", "largest_force_eV_per_Å": 0.02, "triplet_above_the_closed_shell_at_this_structure_and_k_point_eV": 3.97, "nearest_and_most_shifted_atoms": {"columns": "atom, x, y and z (Å from the defect's middle), Bader charge (e), and initial-state shift (eV; O 1s, P 2p, Si 2p and Zr 3d) from its own site in the perfect crystal, or for one of the defect's own atoms from its reference", "rows": ["P1 0.000 0.519 0.501 +2.30 -1.37", "O2 0.000 1.796 -0.457 -1.47 +0.87", "O3 1.175 0.702 1.576 -1.46 +0.72", "O4 -1.176 0.701 1.576 -1.46 +0.72", "Zr5 0.000 -2.704 -0.894 +2.70 +0.53", "Zr6 0.000 0.751 -2.485 +2.72 +0.39", "O7 0.001 -1.374 -2.728 -1.49 +0.60", "O8 2.057 0.669 -1.979 -1.49 +0.34", "O9 -2.058 0.669 -1.979 -1.49 +0.35", "O10 1.208 -2.592 0.978 -1.48 +0.41", "O11 -1.208 -2.591 0.979 -1.48 +0.41", "O12 -2.081 -2.599 -1.340 -1.48 +0.30", "O13 2.083 -2.600 -1.340 -1.48 +0.30", "Zr14 -0.001 0.707 3.568 +2.76 +0.29", "O15 0.001 -1.378 3.135 -1.49 +0.25", "Si16 0.000 -2.601 2.072 +3.19 +0.29", "Si17 0.000 -2.572 -3.870 +3.18 +0.42", "O18 0.000 2.809 -2.825 -1.47 +0.45", "O19 0.000 -4.724 -0.499 -1.46 +0.52"]}, "references": {"P_Si(+1)": "One P lies on a 4-fold site of Si, with 4 O at 1.54 Å."}, "primitive_cell_Å": ["3.3114 3.3114 2.9940", "-3.3114 -3.3114 2.9940", "3.3114 -3.3114 -2.9940"], "supercell_matrix": [[-3, -2, -2], [2, 0, -1], [0, -1, 2]], "nearest_image_Å": 13.8}, "run_times": ["r²SCAN relaxation in VASP, with core levels and a triplet's single point, 2 runs (179 to 180 atoms): 1,321 to 2,500 s each on 16 vCPUs (AMD EPYC).", "r²SCAN relaxation of the perfect cell in VASP, with core levels (180 atoms): 726 s on 16 vCPUs (AMD EPYC).", "r²SCAN single point in VASP, and its Bader charges in critic2, 3 runs (179 to 180 atoms): 317 to 480 s each on 16 vCPUs (AMD EPYC, Intel Xeon).", "r²SCAN single points without a core hole and with each, in VASP, from a semilocal warm-up, 4 runs (179 to 180 atoms): 641 to 1,559 s each on 16 vCPUs (AMD EPYC).", "HSE06 single point without a core hole, in VASP, from a semilocal warm-up, 3 runs (179 to 180 atoms): 1,585 to 2,175 s each on 16 vCPUs (AMD EPYC, Intel Xeon).", "HSE06 single point with a core hole, in VASP, from a semilocal warm-up, 6 runs (179 to 180 atoms): 1,423 to 1,933 s each on 16 vCPUs (AMD EPYC, Intel Xeon).", "PBEsol single points without a core hole and with each, in VASP, from a semilocal warm-up, 4 runs (179 to 180 atoms): 291 to 1,131 s each on 16 vCPUs (AMD EPYC, Intel Xeon).", "PBEsol single point without a core hole, in VASP, from a semilocal warm-up (180 atoms): 254 s on 16 vCPUs (AMD EPYC)."]}